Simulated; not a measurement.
{"formula": "LaFeCoSi2", "space_group": "I-4m2", "property": "relaxed structure and formation energy", "method": {"name": "r²SCAN", "program": "dft", "known_error": "On magnetic metals in our tests, it missed measured formation enthalpies by 0.08 eV per atom and volumes by 2% on average. Its competing phases and elements may have used any of our builds. Put on one zero, their energies agreed within 0.13 meV per atom in nine of ten, but about one magnetic run in fifty ended in another state."}, "notes": ["A learned potential took the relaxation's first steps, and DFT finished it. No distortion of lower symmetry was looked for, except any that an order of spins or orbitals brings, so the crystal may be unstable against one.", "The hull is built from a list of measured and predicted phases of these elements, in the same method. Most of those were relaxed by a learned potential and then loosely by DFT, which in a few left the potential's cell as it was.", "In our tests the cohesive energies of 22 transition metals missed by 0.4 eV per atom on average, and a compound carries its elements' errors in proportion.", "The states at the Fermi level are averaged over about 0.1 eV.", "Our list of phases has no other structure of this formula, so none was compared.", "r²SCAN puts the magnetic metals Cr, Fe and Co too low in energy beside many of their compounds, so one that has been made can seem unstable, most of all where that element is among its competing phases. In our tests, the formation energies of CoSb, Co₂P, Zr₂Co, HfCo₂, FeGe, FeSi and Cr₃Si lay about 0.1 to 0.2 eV per atom above measured ones, but those of Pt's alloys with Cr or Fe (CrPt₃, FePt, FePt₃ and Fe₃Pt) lay about as far below.", "r²SCAN can give a metal moments that are too large, or that the real one lacks, and can choose the wrong order."], "values": {"formation_energy_eV_per_atom": -0.554, "energy_above_hull_meV_per_atom": 34, "cohesive_energy_eV_per_atom": 5.09, "band_gap_eV": 0.0, "states_at_fermi_level_per_eV_per_atom": 0.65, "unenhanced_sommerfeld_coefficient_mJ_per_K2_per_mol_of_atoms": 1.53, "density_g_per_cm3": 6.28, "volume_Å3_per_atom": 16.4, "magnetic_order": "antiferromagnetic", "kind_of_order_is_decided_in_this_method": true, "net_moment_μB_per_formula_unit": 0.0, "dimensions_of_bonding": 3, "is_polar": false, "nearest_neighbours_Å": {"Co–Si": 2.3, "Fe–Si": 2.3, "La–Si": 3.19}, "neighbours": {"La": "8 Si at 3.19 Å, 4 Fe at 3.23 Å, 4 Co at 3.23 Å and 4 La at 4.03 Å [2 more Si at 3.62 Å]", "Fe": "4 Si at 2.30 Å, 4 Co at 2.85 Å and 4 La at 3.23 Å", "Co": "4 Si at 2.30 Å, 4 Fe at 2.85 Å and 4 La at 3.23 Å", "Si": "2 Fe at 2.30 Å, 2 Co at 2.30 Å, 1 Si at 2.84 Å and 4 La at 3.19 Å [1 more La at 3.62 Å]"}, "lowest_mixture_of_other_formulas": [{"formula": "LaFe3Si2", "space_group": "P6_3/mmc", "share_of_atoms": 0.4, "formation_energy_eV_per_atom": -0.456, "structure_is_from": "Alexandria"}, {"formula": "LaCo2Si2", "space_group": "I4/mmm", "share_of_atoms": 0.333, "formation_energy_eV_per_atom": -0.653, "structure_is_from": "the Materials Project"}, {"formula": "LaCoSi2", "space_group": "R-3m", "share_of_atoms": 0.267, "formation_energy_eV_per_atom": -0.705, "structure_is_from": "Alexandria"}], "energy_above_that_mixture_meV_per_atom": 34}, "structure": {"cell": {"a": 4.032, "c": 10.085}, "sites": [["La", "2a", 0, 0, 0], ["Fe", "2c", 0, 0.5, 0.25], ["Co", "2d", 0, 0.5, 0.75], ["Si", "4e", 0, 0, 0.359]], "relaxed_in": "r²SCAN", "before_relaxation": {"source": "a calculated one from the Open Quantum Materials Database", "space_group": "I-4m2", "cell": {"a": 4.003, "c": 10.042}, "sites": [["La", "2a", 0, 0, 0], ["Fe", "2c", 0, 0.5, 0.25], ["Co", "2d", 0, 0.5, 0.75], ["Si", "4e", 0, 0, 0.3596]]}}, "notes_on_the_results": {"notes": ["The formation energy is relative to double hcp La, ferromagnetic bcc Fe, ferromagnetic fcc Co (lower in r²SCAN than its usual form) and diamond Si.", "The relaxed crystal is itself among the listed phases, one built by analogy with a form of NdFeCoSi₂."]}, "run_times": {"relaxation_and_ground_state": ["The learned potential PET-OMat, first guess at the structure, which DFT may not use (5 atoms): 11 s on 4 vCPUs (AMD EPYC).", "r²SCAN single point, 3 runs (5 atoms, spin-polarised): from 38 s (512 k-points, light settings) to 99 s (1,125 k-points) on 4 vCPUs (Intel Xeon), summing to 3.9 min.", "r²SCAN relaxation, 3 runs (5 atoms): from 22 s (512 k-points, 6 steps) to 33 s (512 k-points, spin-polarised, 5 steps) on 4 vCPUs, summing to 86 s.", "r²SCAN relaxation, 7 runs (spin-polarised): from 16 s (10 atoms, 240 k-points, 6 steps) to 3.6 min (20 atoms, 120 k-points, 7 steps) on 16 vCPUs (AMD EPYC), summing to 6.5 min.", "r²SCAN single point, 15 runs: from 6 s (5 atoms, 512 k-points, light settings) to 41 s (5 atoms, 1,152 k-points, spin-polarised) on 4 vCPUs, summing to 5.0 min.", "r²SCAN single point, 7 runs (spin-polarised): from 11 s (10 atoms, 288 k-points, light settings) to 69 s (20 atoms, 288 k-points) on 16 vCPUs (AMD EPYC), summing to 2.8 min.", "r²SCAN single point with band energies (10 atoms, 576 k-points, bands at 148 k-points, spin-polarised): 30 s on 16 vCPUs (AMD EPYC).", "Together these used 3.3 vCPU-hours."]}}